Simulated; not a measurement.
{"formula": "Nb6FeRh", "space_group": "Pm-3", "property": "relaxed structure and formation energy", "method": {"name": "r²SCAN", "program": "dft", "known_error": "On magnetic metals in our tests, it missed measured formation enthalpies by 0.08 eV per atom and volumes by 2% on average. Its competing phases and elements may have used any of our builds. Put on one zero, their energies agreed within 0.13 meV per atom in nine of ten, but about one magnetic run in fifty ended in another state."}, "notes": ["A learned potential took the relaxation's first steps, and DFT finished it. No distortion of lower symmetry was looked for, except any that an order of spins or orbitals brings, so the crystal may be unstable against one.", "The hull is built from a list of measured and predicted phases of these elements, in the same method. Most of those were relaxed by a learned potential and then loosely by DFT, which in a few left the potential's cell as it was.", "In our tests the cohesive energies of 22 transition metals missed by 0.4 eV per atom on average, and a compound carries its elements' errors in proportion.", "The states at the Fermi level are averaged over about 0.1 eV.", "The formation energy is relative to bcc Nb, ferromagnetic bcc Fe and fcc Rh.", "Our list of phases has no other structure of this formula, so none was compared.", "r²SCAN puts the magnetic metals Cr, Fe and Co too low in energy beside many of their compounds, so one that has been made can seem unstable, most of all where that element is among its competing phases. In our tests, the formation energies of CoSb, Co₂P, Zr₂Co, HfCo₂, FeGe, FeSi and Cr₃Si lay about 0.1 to 0.2 eV per atom above measured ones, but those of Pt's alloys with Cr or Fe (CrPt₃, FePt, FePt₃ and Fe₃Pt) lay about as far below.", "r²SCAN can give a metal moments that are too large, or that the real one lacks, and can choose the wrong order."], "values": {"formation_energy_eV_per_atom": -0.152, "energy_above_hull_meV_per_atom": 21, "cohesive_energy_eV_per_atom": 6.24, "band_gap_eV": 0.0, "states_at_fermi_level_per_eV_per_atom": 0.88, "unenhanced_sommerfeld_coefficient_mJ_per_K2_per_mol_of_atoms": 2.07, "density_g_per_cm3": 8.82, "volume_Å3_per_atom": 16.86, "magnetic_order": "antiferromagnetic", "kind_of_order_is_decided_in_this_method": true, "net_moment_μB_per_formula_unit": 0.0, "dimensions_of_bonding": 3, "is_polar": false, "nearest_neighbours_Å": {"Nb–Nb": 2.55, "Nb–Fe": 2.86, "Nb–Rh": 2.87}, "neighbours": {"Nb": "10 Nb (1 at 2.55, 1 at 2.58 and 8 at 3.14 Å), 2 Fe at 2.86 Å and 2 Rh at 2.87 Å", "Fe": "12 Nb at 2.86 Å [icosahedron]", "Rh": "12 Nb at 2.87 Å [icosahedron]"}, "lowest_mixture_of_other_formulas": [{"formula": "Nb8Rh", "space_group": "I4/mmm", "share_of_atoms": 0.482, "formation_energy_eV_per_atom": -0.157, "structure_is_from": "OQMD"}, {"formula": "Nb3Rh", "space_group": "Pm-3n", "share_of_atoms": 0.286, "formation_energy_eV_per_atom": -0.315, "structure_is_from": "the Materials Project"}, {"formula": "Nb6Fe7", "space_group": "R-3m", "share_of_atoms": 0.232, "formation_energy_eV_per_atom": -0.033, "structure_is_from": "the Materials Project"}], "energy_above_that_mixture_meV_per_atom": 21}, "structure": {"cell": {"a": 5.129}, "sites": [["Nb", "6f", 0.2487, 0, 0.5], ["Fe", "1a", 0, 0, 0], ["Rh", "1b", 0.5, 0.5, 0.5]], "relaxed_in": "r²SCAN", "before_relaxation": {"source": "a calculated one, made by putting other elements into a structure from the Materials Project or the Crystallography Open Database and relaxing it with the learned potential PET-OMat", "space_group": "Pm-3", "cell": {"a": 5.143}, "sites": [["Nb", "6f", 0.2479, 0, 0.5], ["Fe", "1a", 0, 0, 0], ["Rh", "1b", 0.5, 0.5, 0.5]]}}, "run_times": {"relaxation_and_ground_state": ["The learned potential PET-OMat, first guess at the structure, which DFT may not use (8 atoms): 7 s on 4 vCPUs (Intel Xeon).", "r²SCAN single point, 6 runs: from 6 s (8 atoms, 250 k-points, light settings) to 17 s (8 atoms, 686 k-points, spin-polarised) on 4 vCPUs (AMD EPYC), summing to 75 s.", "r²SCAN single point, 3 runs (16 atoms, spin-polarised): from 11 s (7×7×7 k-mesh) to 19 s (128 k-points, light settings) on 16 vCPUs (AMD EPYC), summing to 43 s.", "r²SCAN relaxation (8 atoms, 250 k-points, spin-polarised, 5 steps): 8 s on 16 vCPUs (AMD EPYC).", "r²SCAN single point with band energies (16 atoms, 7×7×7 k-mesh, bands at 54 k-points, spin-polarised): 20 s on 16 vCPUs (AMD EPYC).", "Together these used 24 vCPU-minutes."]}}